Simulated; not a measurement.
{"formula": "NiPt", "space_group": "C2/m", "property": "electric field gradients and quadrupole couplings", "method": {"name": "r²SCAN", "program": "our DFT code", "known_error": "These runs use our DFT code's usual PAW data, as the ground state did."}, "notes": ["The gradients are for atoms at rest. Vzz is the tensor's principal value of largest size. A coupling is the size of eQVzz/h, for the isotope's tabulated quadrupole moment Q (Stone, IAEA, INDC(NDS)-0833, 2021).", "Spin–orbit coupling is left out, which can move the gradients at and beside Pt. In our tests it moved some heavy elements' by next to nothing, and Bi's in Bi₂Se₃ by over half.", "We haven't compared a gradient at Pt with measurement, so the known error doesn't cover it.", "The gradients are those of the magnetic state, whose order, uneven filling of the orbitals or slight distortion can give a site a gradient or an asymmetry that the structure's symmetry forbids. Where it makes a site's atoms differ, the largest is given. An NQR line leaves out the hyperfine field of that order, which would split it.", "The remaining notes are on the crystal's structure and ground state.", "r²SCAN can give a metal moments that are too large, or that the real one lacks, and can choose the wrong order."], "caution": "Some of these results are doubtful; see the notes after them.", "structure": {"cell": {"a": 8.835, "b": 2.71, "c": 4.486, "beta": 101.94}, "sites": [["Ni", "4i", 0.1308, 0, 0.3702], ["Pt", "4i", 0.3803, 0, 0.146]], "relaxed_in": "r²SCAN", "starting_structure": "a calculated one from the Alexandria database"}, "values": {"sites": {"Ni": {"Vzz_1e21_V_per_m2": 2.43, "asymmetry": 0.16, "isotope": "61Ni", "quadrupole_coupling_size_MHz": 9.53, "highest_NQR_line_MHz": 4.78}, "Pt": {"Vzz_1e21_V_per_m2": -3.81, "asymmetry": 0.59, "Vzz_axis": "along b (towards a neighbouring Pt)"}}}, "ground_state": {"method": "r²SCAN", "program": "our DFT code", "energy_above_hull_meV_per_atom": 35, "magnetic_order": "ferromagnetic"}, "notes_on_the_results": {"notes": ["By Löwdin's projections in our DFT code, Pt's d orbitals hold 9.02 electrons, and dxy + dx²−y² − (dxz + dyz)/2 − dz² is +0.03, with z along the axis of Vzz. These counts move charge from anions to cations, so they compare only between sites with like neighbours, and to about 0.03 electron. A positive imbalance makes Vzz more positive, but uneven p orbitals, which aren't counted, often outweigh it.", "The gradient at Pt is what is left of large parts that cancel.", "The gradient at Ni is less sure than the known error says. In our repeats of gradients over 0.3 × 10²¹ V/m² that passed our other checks, our DFT code's and VASP's sizes differed by over a quarter at 17 of 48 sites of Ni, against 4% of the sites of most other elements.", "At Ni, a coarser mesh of k-points may change the gradient by up to a quarter, or by 0.04 × 10²¹ V/m² where it is small.", "The remaining notes are on the crystal's structure and ground state.", "The crystal's relaxation began in space group Imma with 4 atoms in the primitive cell, and didn't keep that symmetry.", "The crystal lies 35 meV per atom above another structure of this formula, one from the Materials Project in space group P4/mmm."]}, "run_times": {"this_property": ["Our DFT code, r²SCAN single point with electric field gradients (8 atoms, 3,888 k-points, spin-polarised): 2.3 min on 16 vCPUs (Intel Xeon).", "Our DFT code, r²SCAN single point with electric field gradients on a coarser k-mesh as a check (8 atoms, 1,920 k-points, spin-polarised): 2.3 min on 16 vCPUs (Intel Xeon).", "Our DFT code, r²SCAN single point (8 atoms, 1,920 k-points, spin-polarised): 88 s on 16 vCPUs (AMD EPYC).", "Together these used 98 vCPU-minutes."]}}